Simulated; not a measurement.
{"formula": "HfZr9Al2", "space_group": "P4/mmm", "property": "optical response and colour of a metal", "method": {"name": "r²SCAN", "program": "dft", "known_error": "In our tests on 21 metals, its reflectance near 633 nm missed the measured one by 4 percentage points in the median, but by 19 to 28 in copper, TiN and AuAl₂, and in an earlier test by 38 in VN."}, "notes": ["The spectrum is that of independent particles, without local fields or spin–orbit coupling. The free electrons' damping isn't calculated, but taken as 0.1 eV. The transitions between bands are smeared by 0.1 eV, and their lifetimes, which would smooth peaks and dips, are left out.", "A reflectance is a flat surface's at normal incidence, and the colour is that of its mirror reflection in daylight. They and ε are means over polarisations. The film is free-standing and has that mean ε, and the sunlight is AM1.5G. The sphere is far smaller than the wavelength, and a value for a range is a mean over photon energy.", "The lowest plasmon is taken as the first energy at which ε₁ rises through zero with an ε₂ under 2, or under 5 if that zero is sharp. The strongest peak of energy loss can lie far higher. Over 8 eV ε₁ often grazes zero, so the plasmon can be many eV wide, and another zero could have counted. Its energy hasn't been tested against measurement."], "structure": {"cell": {"a": 4.429, "c": 13.318}, "sites": [["Hf", "1a", 0, 0, 0], ["Zr", "1c", 0.5, 0.5, 0], ["Zr", "2e", 0, 0.5, 0.5], ["Zr", "2h", 0.5, 0.5, 0.3388], ["Zr", "4i", 0, 0.5, 0.1726], ["Al", "2g", 0, 0, 0.3365]], "relaxed_in": "r²SCAN", "starting_structure": "a calculated one from the Alexandria database"}, "values": {"unscreened_plasma_energy_of_free_electrons_eV": 2.91, "least_unscreened_plasma_energy_over_polarisations_eV": 2.51, "polarisation_of_plasmon_and_onset": "across c", "lowest_plasmon_eV": 16.33, "interband_onset_eV": null, "reflectance_percent": {"450 nm": 54, "550 nm": 58, "633 nm": 60, "650 nm": 60}, "permittivity_at_633_nm": {"ε1": -4.7, "ε2": 23}, "interband_ε2": {"0.5 eV": 96, "0.75 eV": 72, "1 eV": 55, "1.25 eV": 43, "1.5 eV": 31, "2 eV": 22, "3 eV": 16, "5 eV": 7.4}, "plasmonic_quality_−ε1/ε2_at_633_nm": 0.2, "colour_CIELAB": {"L*": 81, "a*": 0, "b*": 3, "C*": 3}, "sunlight_absorbed_by_an_opaque_piece_percent": 37, "daylight_through_a_10_nm_film_percent": 21, "width_of_hyperbolic_range_eV": 0.0, "absorption_of_a_small_sphere_in_water_um2_per_um3": {"400 to 700 nm": 14, "700 to 1350 nm": 4.1}, "mean_interband_ε2_from_800_to_2500_nm": 57}, "ground_state": {"method": "r²SCAN", "program": "dft", "energy_above_hull_meV_per_atom": 43, "magnetic_order": "none"}, "notes_on_the_results": {"notes": ["The free electrons' plasma energy is 2.91 eV (3.1 across c and 2.5 along c). The plasmon is given for light polarised across c, where the crystal conducts best. That polarisation's ε₁ first rises through zero at 0.39 eV, but with an ε₂ of 112 that is too damped to count as a plasmon. The lowest zero that is sharp, or has little loss, is the plasmon at 16.33 eV.", "Up to 8 eV, the mean ε₂ of the transitions between bands has a local peak of 6.1 at 7.2 eV. For light polarised across c, the ε₂ of the transitions between bands is already over 1 at 0.3 eV, the lowest energy that is looked at, so no onset is given. A clear window, in which it stays under 1 just above the plasmon, is looked for only where the plasmon lies under 5 eV.", "The absorption of a small sphere of it in water has no strong, clear peak between 0.5 and 5 eV, but rises to 72 μm² per μm³ by 5 eV. The sphere's plasmon needs ε₁ near −3.5 and a small ε₂.", "From 0.40 eV to 0.67 eV, ε₁ is negative for one polarisation and positive for another. But to count as hyperbolic it has to be larger in size than ε₂ in both, and no such range is 0.05 eV wide. Within that stretch it comes nearest at 0.44 eV, where ε is 4.8 + 107i across c and −4.8 + 113i along c."]}, "run_times": {"this_property": ["r²SCAN single point with independent-particle optics (12 atoms, 256 k-points, 128-point k-mesh for the optics, 196 bands, k·p interpolation between the k-points): 91 s on 4 vCPUs (AMD EPYC)."]}}